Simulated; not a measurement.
{"material": "Fm-3m YB₁₂(111) on Fm-3m Ir(111)", "family": "joints between two conductors", "design": {"substrate": "Ir", "film": "YB12", "fit": 1}, "method": "One abrupt interface between two stoichiometric slabs in vacuum, at 0 K, with the film strained to the substrate. Indices are on the axes of each space group's standard setting. Each crystal was relaxed beforehand in r²SCAN+rVV10 in VASP. The learned potential PET-MAD ranked its faces and endings, and with D3 chose the arrangement, and but for magnetic metals and some other magnets set the film's thinning and inner displacements and each slab's far face, which DFT holds as they are. r²SCAN+rVV10 in our DFT code (PAW, 480 eV, dipole correction) relaxed up to 6 Å on each side of the interface, and the same atoms of each slab alone, for up to three pairs of endings. The values are those of the pair with the highest work of separation less the cost of its two cuts, which is the potential's less what the bare slabs gain in DFT.", "check_against_measurements": {"summary": "The works were compared with published values for 30 pairs. The 6 pairs of solid elements, whose values rest on estimated surface energies, were 0.27 J/m² off (root mean square), but the 24 of a metal on a carbide, nitride or boride, mostly measured as liquid drops and then raised by 28% (the median by which the solid metals' calculated surface energies exceed their liquids' measured surface tensions), were 1.3 J/m² too high on average, and their differences hardly beat predicting none (1.15 against 1.26 J/m²). The work functions of 41 faces, nearly all of elements, were 0.31 eV off, and 0.11 eV too low on average. Works between other compounds, and the distance, are unchecked. About a fifth of the library was added after this comparison: most of its magnets, ordered alloys and semimetals, every crystal of over 24 atoms, and those with Pr, Nd or a noble gas.", "properties": {"work of separation": {"bar": "missed, with an error in a change of 1.18 J/m², against a bar of 0.45 and 1.44 for predicting no change", "least_change_taken_as_resolved": "1.45 J/m²"}, "contact potential": {"bar": "missed, with an error in a change of 0.41 eV, against a bar of 0.30 and 0.82 for predicting no change", "least_change_taken_as_resolved": "0.45 eV"}}}, "warnings": ["Nothing tests how far the two crystals would react in time, or whether this interface could be grown. Other faces, endings or oxygen contents can give very different values."], "substrate": {"formula": "Ir", "space_group": "Fm-3m", "lattice_lengths_A": [3.833, 3.833, 3.833], "face": "(111)", "cells_in_the_ending": 1, "outer_planes_before_relaxing": "Ir, Ir at 2.2 Å", "bare_work_function_eV": 5.63}, "film": {"formula": "YB12", "space_group": "Fm-3m", "lattice_lengths_A": [7.488, 7.488, 7.488], "face": "(111)", "cells_in_the_ending": 1, "outer_planes_before_relaxing": "B₆, B₃ at 1.5 Å, Y at 2.2 Å, B₃ at 2.9 Å", "on_the_relaxed_bare_face": "each element's outermost atom lies at a depth of 0.0 Å for B and 2.2 Å for Y", "note": "The lattice lengths are the unstrained crystal's, and the bare levels the strained film's.", "bare_work_function_eV": 5.85}, "fit": "1 cell of YB₁₂(111) on 4 of Ir(111), with [1-10] along [10-1], in 25.4 Å² and 63 atoms; the film is strained by +2.4% and +2.4% in the plane and −0.3% along its normal", "values": {"work_of_separation_J_per_m2": 5.92, "shortest_distance_across_A": 2.16, "contact_potential_eV": 0.22}, "standard_errors": {}, "definitions": {"work_of_separation_J_per_m2": "The energy to part the interface into two relaxed slabs, with the film still strained.", "shortest_distance_across_A": "The shortest distance between an atom of the substrate and one of the film.", "contact_potential_eV": "The film's work function less the substrate's, on the bare faces that join."}, "search": ["the learned potential PET-MAD, with D3's dispersion, relaxed 32 placings of 2 pairs of endings, and has a work of separation of 5.86 J/m² for this one", "YB₁₂ ends, before relaxing and in one cell of its face, in B₆, B₃ at 1.5 Å, Y at 2.2 Å, B₃ at 2.9 Å"], "other_endings": ["in the same DFT with YB₁₂ ending in B₃, Y at 0.7 Å, B₃ at 1.4 Å, B₆ at 2.9 Å, which ranks 0.76 J/m² behind: contact potential −0.94 eV and work of separation 5.25 J/m², with a bare work function of 4.70 eV for YB₁₂ and B–Ir nearest across (its joined cell's furthest atom, of B, moved 0.58 Å; less sure, for the start of a reaction or of mixing)"], "bonding": "shortest distance across 2.16 Å (B–Ir, the film's atom first); contacts within 1.17 times their covalent radii and 0.7 Å of both atoms' shortest: B–Ir 47.2 per nm² at 2.16–2.33 Å", "structure": {"cell_A": [[5.42, 0.0, 0.0], [-2.71, 4.694, 0.0], [0.0, 0.0, 38.4]], "symbols": "Ir Ir Ir Ir Ir Ir Ir Ir Ir Ir Ir Ir Ir Ir Ir Ir Ir Ir Ir Ir Ir Ir Ir Ir B B B Y B B B B B B B B B B B B Y B B B B B B B B B B B B Y B B B B B B B B B", "substrate_atoms": 24, "positions_from_the_learned_potential_A": [[1.36, 0.78, 7.14], [0.0, 1.56, 9.3], [0.0, 0.0, 11.51], [1.36, 0.79, 13.72], [0.01, 1.57, 15.94], [-2.69, 4.69, 18.13], [0.0, 3.13, 7.14], [-1.35, 3.91, 9.3], [-1.36, 2.35, 11.51], [0.0, 3.13, 13.73], [-1.35, 3.91, 15.92], [-1.35, 2.37, 18.13], [4.07, 0.78, 7.14], [2.71, 1.56, 9.3], [2.71, -0.0, 11.51], [4.07, 0.78, 13.76], [2.7, 1.57, 15.95], [-0.02, 4.69, 18.13], [2.71, 3.13, 7.14], [1.36, 3.91, 9.3], [1.36, 2.35, 11.51], [2.71, 3.13, 13.73], [1.36, 3.9, 15.95], [1.36, 2.35, 18.66], [-0.55, 4.38, 31.26], [-2.15, 4.39, 31.25], [-1.35, 3.0, 31.26], [1.35, 2.36, 30.76], [3.19, 0.28, 30.09], [4.95, 0.29, 30.09], [4.07, 1.81, 30.1], [-0.44, 2.37, 28.64], [0.45, 3.89, 28.64], [3.15, 2.37, 28.64], [2.27, 3.9, 28.64], [2.24, 0.79, 28.63], [0.48, 0.79, 28.63], [-0.44, 1.31, 27.18], [3.16, 1.32, 27.18], [1.36, 4.44, 27.18], [-1.35, 3.92, 26.5], [0.45, 1.83, 25.81], [2.27, 1.83, 25.81], [1.36, 3.4, 25.81], [2.27, 3.94, 24.35], [0.45, 0.77, 24.35], [0.44, 3.93, 24.35], [2.27, 0.77, 24.35], [-0.47, 2.35, 24.35], [3.18, 2.35, 24.34], [2.26, 2.88, 22.9], [0.46, 2.88, 22.9], [1.36, 1.31, 22.9], [4.07, 0.79, 22.18], [3.17, 3.4, 21.52], [-0.45, 3.4, 21.52], [1.36, 0.27, 21.53], [2.26, 0.84, 20.1], [3.13, 2.34, 20.1], [0.46, 0.83, 20.1], [-0.4, 2.34, 20.1], [2.23, 3.89, 20.1], [0.5, 3.89, 20.1]], "relaxed_positions_A": [[1.36, 0.78, 7.14], [0.0, 1.56, 9.3], [0.0, 0.0, 11.51], [1.35, 0.79, 13.72], [0.01, 1.57, 15.93], [-2.71, 4.7, 18.12], [0.0, 3.13, 7.14], [-1.35, 3.91, 9.3], [-1.36, 2.35, 11.51], [0.0, 3.13, 13.72], [-1.35, 3.91, 15.91], [-1.37, 2.37, 18.13], [4.07, 0.78, 7.14], [2.71, 1.56, 9.3], [2.71, 0.0, 11.51], [4.07, 0.78, 13.75], [2.7, 1.57, 15.92], [-0.03, 4.7, 18.13], [2.71, 3.13, 7.14], [1.36, 3.91, 9.3], [1.36, 2.35, 11.51], [2.71, 3.13, 13.72], [1.36, 3.9, 15.93], [1.34, 2.36, 18.55], [-0.57, 4.39, 31.25], [-2.17, 4.39, 31.25], [-1.37, 3.01, 31.26], [1.33, 2.36, 30.75], [3.17, 0.29, 30.09], [4.93, 0.3, 30.09], [4.05, 1.82, 30.09], [-0.46, 2.38, 28.63], [0.43, 3.9, 28.63], [3.13, 2.38, 28.63], [2.25, 3.9, 28.63], [2.22, 0.79, 28.63], [0.46, 0.79, 28.62], [-0.46, 1.32, 27.17], [3.14, 1.32, 27.18], [1.34, 4.44, 27.18], [-1.37, 3.93, 26.5], [0.43, 1.84, 25.8], [2.25, 1.84, 25.8], [1.34, 3.41, 25.81], [2.25, 3.94, 24.34], [0.43, 0.78, 24.35], [0.42, 3.94, 24.34], [2.25, 0.78, 24.34], [-0.49, 2.36, 24.34], [3.17, 2.36, 24.34], [2.25, 2.89, 22.89], [0.43, 2.88, 22.89], [1.34, 1.31, 22.89], [4.05, 0.8, 22.15], [3.15, 3.4, 21.5], [-0.46, 3.4, 21.5], [1.34, 0.27, 21.5], [2.24, 0.85, 20.07], [3.1, 2.33, 20.07], [0.43, 0.85, 20.08], [-0.42, 2.33, 20.08], [2.2, 3.9, 20.08], [0.49, 3.9, 20.08]], "largest_force_eV_per_A": 0.052}, "run_times": ["structure search with the learned potential PET-MAD and D3 (63 atoms): 167 s on 16 vCPUs (AMD EPYC).", "r²SCAN+rVV10 relaxation of a slab in our DFT code, 5 runs (24 to 63 atoms): 41 to 113 s each on 16 vCPUs (AMD EPYC).", "r²SCAN+rVV10 single point of a slab in our DFT code, 5 runs (24 to 63 atoms): 19 to 123 s each on 16 vCPUs (AMD EPYC, Intel Xeon)."]}